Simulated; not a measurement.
{"formula": "Ca2InSbO6", "space_group": "C2/m", "property": "elastic stiffness", "method": {"name": "r²SCAN, from the stresses under strains of about 1% with the atoms relaxed, at 0 K", "program": "dft", "known_error": "In our tests of r²SCAN on semiconductors and insulators without moments, the bulk modulus was typically 6% from the measured one (167 crystals), and the shear modulus 4%, mostly too high (57)."}, "notes": ["The constants are the independent ones, in Voigt's notation, with x along a and y in the plane of a and b.", "The first three moduli are a polycrystal's, as Hill's means of Reuss's and Voigt's bounds, and they give the sound speeds and the Debye temperature. The hydrostatic bulk modulus is a single crystal's, in the limit of zero pressure. The minimum conductivity is Cahill's estimate of what vibrations alone would carry in the same solid fully disordered, at high temperature, and isn't the crystal's.", "An elastically stable crystal can still have unstable vibrations.", "The values leave out spin–orbit coupling.", "The remaining notes are on the crystal's structure and ground state.", "The gap in r²SCAN is typically 20 to 30% too narrow, by our tests."], "structure": {"cell": {"a": 9.688, "b": 5.649, "c": 5.622, "beta": 124.76}, "sites": [["Ca", "4i", 0.2483, 0, 0.7257], ["In", "2a", 0, 0, 0], ["Sb", "2d", 0, 0.5, 0.5], ["O", "4i", 0.2635, 0, 0.1516], ["O", "8j", 0.0636, 0.257, 0.3256]], "relaxed_in": "r²SCAN", "starting_structure": "a calculated one from the Alexandria database"}, "values": {"bulk_modulus_GPa": 159, "shear_modulus_GPa": 69.4, "young_modulus_GPa": 182, "poisson_ratio": 0.31, "elastically_stable": true, "elastic_constants_GPa": {"C11": 262, "C12": 84.3, "C13": 124, "C22": 265, "C23": 112, "C33": 274, "C44": 76.5, "C55": 76.9, "C66": 44.8, "C15": -4.8, "C25": -8.6, "C35": -22.3, "C46": -2.4}, "density_g_per_cm3": 5.42, "hydrostatic_bulk_modulus_GPa": 158, "bulk_modulus_bounds_GPa": [158, 160], "shear_modulus_bounds_GPa": [67.2, 71.7], "universal_anisotropy_index": 0.35, "bulk_over_shear_modulus": 2.29, "young_moduli_along_x_y_z_GPa": [200, 214, 189], "linear_compressibilities_along_x_y_z_per_TPa": [2.26, 2.35, 1.75], "longitudinal_sound_speed_km_per_s": 6.81, "transverse_sound_speed_km_per_s": 3.58, "mean_sound_speed_km_per_s": 4.0, "debye_temperature_K": 511, "minimum_lattice_thermal_conductivity_W_per_m_K": 1.4}, "ground_state": {"method": "r²SCAN", "program": "dft", "energy_above_hull_meV_per_atom": 32, "magnetic_order": "none"}, "notes_on_the_results": {"notes": ["The remaining notes are on the crystal's structure and ground state.", "The crystal lies 32 meV per atom above another structure of this formula, one from OQMD in space group P2_1/c."]}, "run_times": {"this_property": ["r²SCAN relaxation in a fixed cell for the elastic constants, 9 runs (10 atoms, 5×5×5 k-mesh): from 4 s (1 step) to 11 s (5 steps) on 16 vCPUs (AMD EPYC), summing to 74 s."]}}